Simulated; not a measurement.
{"material": "amorphous ZrO₂", "defect": "Cl in place of O", "method": "These results are calculated by density functional theory, in the hybrid HSE06 unless a key names another functional. The film is modelled by 6 periodic cells, with no surface, which were chosen from 12 for a low energy and a wide gap. First the learned potential PET-MAD-S 1.6 quenched them from the melt at about 70 K/ps, with springs to keep hot anions from pairing. r²SCAN then aged each by keeping whichever of over 100 local disturbances lowered it, and r²SCAN+rVV10 relaxed it to zero stress. Plain r²SCAN then relaxed its atoms once more. Each site is a random O atom of a cell. The film only relaxes about the defect, and isn't melted or annealed with it, so an impurity that was there during growth may be bonded otherwise. Our plane-wave PAW DFT code relaxed each charge at fixed volume and spin, first in r²SCAN (500 eV) from distorted starts and from the neighbouring charges' structures, and then in HSE06 (450 eV) from the best of those, at Γ. Spin–orbit coupling and zero-point motion are left out. Charged cells have Kumagai and Oba's correction, and vertical levels that of Gake et al., both in our own code, with the film's dielectric constants from perturbation theory in r²SCAN, at Γ in one to three of its cells.", "known_error": "In our tests, mostly on vacancies, H and main-group guests in oxides and nitrides, a site's thermodynamic level in HSE06 moved by 0.05 eV in VASP at the same structures (root mean square), by 0.2 in a cell four times as large, and by 0.2 with 60% more starts, which moved a mean of six sites by 0.1. Most hardly moved, and a few by 1 eV or more. Those starts moved HSE06's vertical levels by 0.4 eV, and formation energies in both HSE06 and r²SCAN by 0.2, apart from two sites in Si₃N₄. Where we compared them, HSE06's gaps of such cells lay from about 1.5 eV under measured ones (SiO₂ and AlN) to about 1 over (Nb₂O₅), so whether a level near an edge is in a real film's gap isn't settled.", "check_against_measurements": "In HSE06, eleven vertical levels in amorphous oxides were 0.9 eV from measured absorption, photoemission and detrapping energies (root mean square), which misses our bar of 0.6, though an absorption also has the attraction that these leave out. The error in a change was 1.2 eV, against 2.1 for predicting none. HSE06's thermodynamic levels in two silicate glasses failed against redox potentials in melts: under 80% of pairs were in order, and changes were worse than predicting none. A melt compensates each charge and these cells don't, and the errors follow the defect's charge, by about 1 eV for each unit.", "definitions": "A level is the Fermi level at which two relaxed charges are equal in energy, whatever barrier lies between them. A vertical level keeps the atoms of its first charge, and has no attraction between electron and hole. Each method's edges are its own highest filled and lowest empty levels of the same cell with nothing added. They can be tail states, and they and the film's own traps can lie on the miscoordinated atoms that a fast quench leaves. U is the level at which a charge gains an electron less that at which it loses one. It is given only at sites where every carrier is on or beside the defect, so its mean needn't be the difference of the mean levels. A carrier counts as spread if under about half of it lies in a sphere of 15 atoms' volume. So small a cell can't hold a shallow, hydrogen-like state. A state with no unpaired electron is spin-restricted. Each method has its own state of each charge, which is the lowest that it found, except that one with a spread carrier has to be 0.7 eV lower to count, and one with a carrier trapped elsewhere 0.5 eV. Charges that weren't tried can be lower, as the film itself can trap further carriers. A bond is any contact within 0.45 Å of the covalent radii's sum that no third atom bridges at over 80°. Formation energies have the Fermi level at the method's own valence edge, and exchange atoms with Cl₂ molecules and O₂ molecules. They leave out what the glass itself gained, where undoing the defect shows a gain. An atom's spin or share is that in its Voronoi cell.", "charges_tried": ["+1", "0", "−1"], "site": "4 of 6", "place_angstrom": [9.47, 3.35, 9.7], "bonds_of_the_O_that_was_there_in_r2scan": "Zr at 2.03, Zr at 2.15, Zr at 2.30 Å", "the_host_cells_atoms_by_number_of_bonds_in_r2scan": {"O": {"2": 1, "3": 39, "4": 31, "5": 1}, "Zr": {"5": 1, "6": 10, "7": 18, "8": 6, "9": 1}}, "structure_before_relaxing_made_from_the_r2scan_host": {"lattice_angstrom": [[11.041, -0.107, 0.122], [-0.105, 10.782, 0.028], [0.122, 0.026, 10.953]], "positions_angstrom": {"O1": [5.51, 8.08, 8.32], "O2": [8.86, 9.59, 6.84], "O3": [7.61, 2.28, 3.08], "O4": [1.16, 2.98, 8.62], "O5": [11.15, 0.5, 3.02], "O6": [10.38, 8.75, 3.16], "O7": [1.52, 3.02, 2.98], "O8": [6.47, 6.99, 5.69], "O9": [3.62, 4.67, 4.07], "O10": [1.68, 5.75, 6.64], "O11": [10.13, 2.62, 3.97], "O12": [0.01, 10.02, 5.31], "O13": [8.97, 2.96, 6.81], "O14": [3.44, 6.19, 1.74], "O15": [5.95, 10.81, 1.0], "O16": [10.96, 1.45, 0.61], "O17": [1.36, 7.7, 2.43], "O18": [6.65, 10.37, 7.87], "O19": [3.98, 9.47, 10.57], "O20": [6.3, 4.5, 7.44], "O21": [0.98, 7.93, 10.6], "O22": [0.72, 5.46, 1.34], "O23": [4.55, 5.43, 10.55], "O24": [4.47, 9.23, 6.11], "O25": [5.47, 8.26, 1.84], "O26": [9.02, 11.32, 9.09], "O27": [6.74, 1.75, 6.03], "O28": [7.2, 5.17, 1.77], "O29": [3.93, 6.95, 5.13], "O30": [5.68, 6.32, 3.46], "O31": [2.52, 0.99, 10.52], "O32": [7.64, -1.32, 10.39], "O33": [5.76, 2.84, 0.75], "O34": [9.82, 8.29, 8.94], "O35": [1.56, 7.88, 5.03], "O36": [2.75, 9.08, 8.3], "O37": [1.91, 10.08, 1.52], "O38": [4.08, 3.5, 6.29], "O39": [7.22, 4.72, 9.86], "O40": [0.88, 5.55, 4.19], "O41": [8.94, 8.22, 0.98], "O42": [7.56, 8.13, 3.37], "O43": [6.88, 9.59, 5.28], "O44": [6.84, 4.45, 4.73], "O45": [9.06, 0.79, 5.12], "O46": [0.67, 7.89, 7.31], "O47": [8.34, 10.53, 2.71], "O48": [5.5, -0.41, 3.36], "O49": [9.83, 6.15, 10.54], "O50": [5.21, 0.97, 9.47], "O51": [3.99, 3.34, 8.91], "O52": [4.86, 1.91, 4.15], "O53": [9.57, 6.08, 2.7], "O54": [1.84, 5.56, 9.3], "O55": [7.26, 2.23, 8.6], "O56": [9.19, 7.46, 5.36], "O57": [6.47, 7.07, 10.67], "O58": [8.13, 1.59, 0.54], "O59": [2.18, 0.72, 4.27], "O60": [10.13, 5.5, 7.65], "O61": [3.83, 1.21, 1.72], "O62": [4.37, 0.84, 7.04], "O63": [9.39, 4.86, 4.84], "O64": [3.43, 8.74, 3.34], "O65": [2.5, 3.34, 0.59], "O66": [1.54, 2.87, 5.88], "O67": [10.7, 0.94, 7.19], "O68": [9.55, 3.51, 1.63], "O69": [7.68, 6.7, 8.24], "O70": [0.52, 10.59, 9.18], "O71": [4.08, 5.98, 7.49], "Zr72": [10.72, 9.62, 7.65], "Zr73": [2.8, 7.58, 6.77], "Zr74": [7.3, 9.25, 1.59], "Zr75": [3.0, 2.78, 4.47], "Zr76": [8.45, 4.33, 8.25], "Zr77": [0.15, 6.69, 9.0], "Zr78": [5.44, 2.51, 7.7], "Zr79": [7.26, 0.61, 10.04], "Zr80": [8.38, 7.53, 10.12], "Zr81": [1.66, 1.44, 1.62], "Zr82": [7.89, 3.7, 0.48], "Zr83": [10.78, 4.38, 3.03], "Zr84": [10.85, 1.71, 9.5], "Zr85": [5.32, 11.05, 5.41], "Zr86": [4.04, 9.83, 1.67], "Zr87": [5.87, 1.57, 2.38], "Zr88": [5.1, 5.24, 5.52], "Zr89": [5.41, 8.26, 4.19], "Zr90": [10.85, 6.29, 5.84], "Zr91": [1.23, 9.45, 3.61], "Zr92": [1.96, 9.71, 10.28], "Zr93": [7.88, 6.15, 3.91], "Zr94": [2.4, 4.1, 7.58], "Zr95": [9.0, 9.47, 4.52], "Zr96": [2.4, 5.25, 0.23], "Zr97": [5.48, 6.19, 1.32], "Zr98": [2.59, 6.54, 3.58], "Zr99": [8.26, 3.01, 4.91], "Zr100": [0.26, 1.38, 5.06], "Zr101": [9.49, 1.45, 2.2], "Zr102": [7.15, 8.35, 7.05], "Zr103": [4.1, 2.28, 10.67], "Zr104": [10.69, 7.28, 1.55], "Zr105": [8.44, 0.9, 7.16], "Zr106": [4.62, 9.93, 8.41], "Zr107": [5.67, 6.0, 8.92], "Cl108": [9.47, 3.35, 9.7]}}, "gap_in_hse06_ev": 4.98, "gap_in_r2scan_ev": 3.82, "levels": [{"charges": "+1/0", "above_valence_edge_in_hse06_ev": 4.55, "below_conduction_edge_in_hse06_ev": 0.43, "above_valence_edge_in_r2scan_ev": 3.58, "notes_on_hse06": ["Here the spin changes on the atoms beside the Cl, and hardly on the Cl itself."]}, {"charges": "0/−1", "above_valence_edge_in_hse06_ev": 4.36, "below_conduction_edge_in_hse06_ev": 0.61, "above_valence_edge_in_r2scan_ev": 3.65, "notes_on_hse06": ["Here a carrier lies mainly on the film's atoms beyond the defect's first neighbours at charge −1, in a trap that the film has anyway or that the defect made."]}, {"charges": "+1/−1", "above_valence_edge_in_hse06_ev": 4.46, "below_conduction_edge_in_hse06_ev": 0.52, "above_valence_edge_in_r2scan_ev": 3.62, "notes_on_hse06": ["Here a carrier lies mainly on the film's atoms beyond the defect's first neighbours at charge −1, in a trap that the film has anyway or that the defect made."]}], "vertical_levels": [{"from_charge": "0", "to_charge": "+1", "above_valence_edge_in_hse06_ev": 3.49, "below_conduction_edge_in_hse06_ev": 1.49}], "states_in_hse06": [{"charge": "+1", "unpaired_electrons": 0, "lowest_of_the_charges_tried_at_fermi_levels": "below 4.46 eV", "formation_energy_in_hse06_ev": -1.34, "formation_energy_in_r2scan_ev": -0.55, "correction_included_in_hse06_ev": 0.17, "bonds_of_the_added_Cl": "Zr at 2.55, Zr at 2.64, Zr at 2.83, Zr at 3.16 Å", "unpaired_electrons_tried_in_either_method": [0], "starts": {"HSE06": 1, "r²SCAN": 7}, "largest_force_ev_per_angstrom": 0.021, "relaxed_positions_of_atoms_that_moved_over_0.15_angstrom": {"O1": [5.76, 8.07, 8.29], "O2": [8.87, 9.82, 6.62], "O4": [1.41, 2.73, 8.53], "O18": [6.81, 10.39, 7.92], "O21": [1.08, 7.81, 10.54], "O23": [4.5, 5.58, 10.55], "O26": [9.15, 11.41, 9.13], "O28": [7.12, 5.22, 1.88], "O31": [2.35, 0.91, 10.42], "O34": [9.29, 8.36, 8.47], "O36": [2.93, 8.94, 8.34], "O49": [9.9, 6.38, 10.48], "O54": [1.8, 5.33, 9.33], "O56": [9.2, 7.57, 5.5], "O69": [7.67, 6.48, 8.27], "O70": [0.56, 10.26, 9.08], "Zr72": [10.66, 9.56, 7.48], "Zr76": [8.27, 4.45, 8.13], "Zr77": [0.23, 6.48, 8.93], "Zr82": [7.66, 3.72, 0.67], "Zr84": [11.29, 1.34, 9.49], "Zr92": [2.07, 9.53, 10.25], "Zr102": [7.49, 8.29, 7.05], "Zr103": [4.05, 2.14, 10.63], "Zr105": [8.55, 1.02, 7.19], "Zr106": [4.78, 9.87, 8.34], "Cl108": [9.97, 3.6, 9.83]}}, {"charge": "0", "unpaired_electrons": 1, "carriers": "on or beside the defect", "formation_energy_in_hse06_ev": 3.21, "formation_energy_in_r2scan_ev": 3.03, "bonds_of_the_added_Cl": "Zr at 2.56, Zr at 2.65, Zr at 2.78, Zr at 3.05 Å", "atoms_with_most_spin": [{"atom": "Zr76", "spin": 0.29, "from_the_added_atom_angstrom": 2.6, "bonds": "O at 2.08, O at 2.12, O at 2.13, O at 2.15, O at 2.24, Cl at 2.56, O at 2.59 Å"}, {"atom": "Zr77", "spin": 0.18, "from_the_added_atom_angstrom": 3.0, "bonds": "O at 2.03, O at 2.09, O at 2.10, O at 2.15, O at 2.20, O at 2.34, Cl at 3.05 Å"}, {"atom": "Zr80", "spin": 0.11, "from_the_added_atom_angstrom": 4.2, "bonds": "O at 2.00, O at 2.03, O at 2.03, O at 2.08, O at 2.15, O at 2.25 Å"}], "other_minima": [{"uncorrected_energy_over_this_in_hse06_ev": -0.21, "unpaired_electrons": 1, "carriers": "some trapped elsewhere in the film"}, {"uncorrected_energy_over_this_in_hse06_ev": -0.15, "unpaired_electrons": 1, "carriers": "some trapped elsewhere in the film"}], "unpaired_electrons_tried_in_either_method": [1], "starts": {"HSE06": 4, "r²SCAN": 12}, "largest_force_ev_per_angstrom": 0.028, "relaxed_positions_of_atoms_that_moved_over_0.15_angstrom": {"O4": [1.39, 2.74, 8.52], "O21": [1.11, 7.76, 10.6], "O24": [4.63, 9.27, 6.14], "O26": [9.12, 11.42, 9.18], "O31": [2.33, 0.94, 10.44], "O49": [9.9, 6.3, 10.77], "O54": [1.75, 5.4, 9.25], "O60": [10.12, 5.5, 7.45], "O67": [10.8, 0.82, 7.22], "O68": [9.4, 3.52, 1.7], "O70": [0.56, 10.28, 9.13], "Zr72": [10.71, 9.47, 7.55], "Zr76": [8.32, 4.57, 8.07], "Zr77": [-0.01, 6.51, 8.97], "Zr82": [7.69, 3.75, 0.59], "Zr84": [11.28, 1.35, 9.48], "Zr92": [2.02, 9.5, 10.29], "Zr105": [8.55, 0.97, 7.24], "Cl108": [9.97, 3.64, 9.8]}}, {"charge": "−1", "unpaired_electrons": 2, "carriers": "some trapped elsewhere in the film", "lowest_of_the_charges_tried_at_fermi_levels": "above 4.46 eV", "formation_energy_in_hse06_ev": 7.57, "formation_energy_in_r2scan_ev": 6.69, "correction_included_in_hse06_ev": 0.03, "bonds_of_the_added_Cl": "Zr at 2.55, Zr at 2.63, Zr at 2.75 Å", "atoms_with_most_spin": [{"atom": "Zr106", "spin": 0.41, "from_the_added_atom_angstrom": 7.0, "bonds": "O at 2.08, O at 2.12, O at 2.16, O at 2.24, O at 2.28, O at 2.36, O at 2.43 Å"}, {"atom": "Zr102", "spin": 0.38, "from_the_added_atom_angstrom": 6.2, "bonds": "O at 2.06, O at 2.13, O at 2.15, O at 2.19, O at 2.21, O at 2.26 Å"}, {"atom": "Zr80", "spin": 0.28, "from_the_added_atom_angstrom": 4.4, "bonds": "O at 2.03, O at 2.05, O at 2.08, O at 2.10, O at 2.12, O at 2.21 Å"}, {"atom": "Zr92", "spin": 0.25, "from_the_added_atom_angstrom": 6.0, "bonds": "O at 2.00, O at 2.04, O at 2.11, O at 2.18, O at 2.20, O at 2.32 Å"}], "other_minima": [{"uncorrected_energy_over_this_in_hse06_ev": 0.16, "unpaired_electrons": 0}, {"uncorrected_energy_over_this_in_hse06_ev": 0.34, "unpaired_electrons": 2}], "unpaired_electrons_tried_in_either_method": [0, 2], "starts": {"HSE06": 3, "r²SCAN": 16}, "largest_force_ev_per_angstrom": 0.016, "relaxed_positions_of_atoms_that_moved_over_0.15_angstrom": {"O4": [1.38, 2.77, 8.54], "O18": [6.73, 10.44, 7.98], "O19": [4.08, 9.42, 10.69], "O21": [1.12, 7.79, 10.59], "O23": [4.49, 5.58, 10.54], "O26": [9.14, 11.43, 9.18], "O31": [2.34, 0.99, 10.51], "O36": [2.86, 8.77, 8.35], "O49": [9.82, 6.32, 10.55], "O68": [9.4, 3.53, 1.7], "O70": [0.71, 10.37, 9.01], "Zr72": [10.77, 9.53, 7.5], "Zr76": [8.3, 4.49, 8.09], "Zr80": [8.35, 7.71, 9.99], "Zr82": [7.68, 3.75, 0.61], "Zr84": [11.27, 1.36, 9.49], "Zr92": [2.15, 9.59, 10.23], "Cl108": [9.93, 3.6, 9.84]}}]}